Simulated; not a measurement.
{"series": "Guests on O's site in SrTiO3 (Pm-3m)", "what_changes": "the guest", "about": "These values are gathered from the members' own records, and the series may have further members that aren't given here. A pair of members is compared in the methods that have both. The methods disagree on it if two put it in opposite orders, each by more than any stated margin, and it's otherwise too close to tell if one is within that margin. Signs are counted likewise. A percentage is null where the mean size is within the margin. Agreement between methods doesn't show that they're right.", "quantities": [{"quantity": "the donor level, at which it stops being positive, in eV below the conduction-band bottom", "methods_and_checks": ["Each member is one guest atom in a supercell at one k-point, corrected for the cell's size, and usually by a larger cell in r²SCAN, which in narrow gaps has four. With VASP its structures were searched for in PBEsol and relaxed in r²SCAN, with rVV10 where that is named. The hybrids HSE06 and DD-RSH-CAM, in our DFT code, start mainly from those and from each other's, and r²SCAN's levels are set against HSE06's band edges, so the three aren't independent. Spin–orbit coupling is left out. Where an element has several sites, members may be on different ones. A value that isn't settled is left out, and the members' own records have further doubts. On 104 measured levels r²SCAN was 14% of the gap off on average, which passed our mark. It missed on 3d metals on a site and in Ge. On 105 measured levels HSE06 was 13% of the gap off on average, which passed our mark. It missed on 3d metals on a site, on interstitials and in Ge. On 98 measured levels DD-RSH-CAM was 16% of the gap off on average, which passed our mark. It missed on 3d metals on a site, on interstitials, in Ge, on single acceptors, on interstitial hydrogen and on 3d metals. The tests of the method as it's run here weren't blind: the calculation, and our rules for which values count, were refined after results on those cases had been seen, though nothing was fitted to them. In earlier blind tests against measurement, all three passed our mark on hydrogen and missed it on single donors, and r²SCAN passed it on 3d metals and missed it on single acceptors. A level in the gap is never negative, so the tally of signs says nothing here."], "members": [{"member": "H", "note": "A hydrogen-like model gives it in r²SCAN and HSE06. The host is probably unstable at 0 K.", "r²SCAN": 0.0, "HSE06": 0.0, "DD-RSH-CAM": 0.33}, {"member": "B", "note": "It is (+5/−3) in DD-RSH-CAM. A hydrogen-like model gives it in r²SCAN and HSE06. The host is probably unstable at 0 K.", "r²SCAN": 0.0, "HSE06": 0.0, "DD-RSH-CAM": 0.03}, {"member": "C", "note": "It is (+4/−2) in r²SCAN and HSE06. It isn't settled in DD-RSH-CAM. The host is probably unstable at 0 K.", "r²SCAN": 0.74, "HSE06": 0.61}, {"member": "N", "note": "It is (+2/−1) in each method. The host is probably unstable at 0 K.", "r²SCAN": 1.8, "HSE06": 1.68, "DD-RSH-CAM": 2.08}, {"member": "F", "note": "A hydrogen-like model gives it in each method. The host is probably unstable at 0 K.", "r²SCAN": 0.0, "HSE06": 0.0, "DD-RSH-CAM": 0.0}, {"member": "Si", "note": "A hydrogen-like model gives it in r²SCAN. It isn't settled in HSE06 and DD-RSH-CAM. The host is probably unstable at 0 K. It has no larger supercell.", "r²SCAN": 0.0}, {"member": "P", "note": "It is (+3/−1) in r²SCAN and DD-RSH-CAM. It isn't settled in HSE06. The host is probably unstable at 0 K.", "r²SCAN": 0.68, "DD-RSH-CAM": 0.99}, {"member": "S", "note": "It is (+4/0) in each method. The host is probably unstable at 0 K.", "r²SCAN": 1.85, "HSE06": 1.7, "DD-RSH-CAM": 2.15}, {"member": "Cl", "note": "A hydrogen-like model gives it in each method. The host is probably unstable at 0 K.", "r²SCAN": 0.0, "HSE06": 0.0, "DD-RSH-CAM": 0.0}, {"member": "As", "note": "It is (+1/−1) in each method. The host is probably unstable at 0 K.", "r²SCAN": 0.81, "HSE06": 0.69, "DD-RSH-CAM": 1.12}, {"member": "Se", "note": "It is (+2/0) in each method. The host is probably unstable at 0 K.", "r²SCAN": 1.79, "HSE06": 1.67, "DD-RSH-CAM": 2.14}, {"member": "Br", "note": "A hydrogen-like model gives it in each method. The host is probably unstable at 0 K.", "r²SCAN": 0.0, "HSE06": 0.0, "DD-RSH-CAM": 0.0}], "agreement": {"margin": 0.05, "all methods": {"on_each_member's_sign": {"agree": 6, "disagree": 0, "too_close_to_tell": 5}, "on_each_pair's_order": {"agree": 41, "disagree": 0, "too_close_to_tell": 13}}, "HSE06 against r²SCAN": {"on_each_member's_sign": {"agree": 5, "disagree": 0, "too_close_to_tell": 5}, "on_each_pair's_order": {"agree": 32, "disagree": 0, "too_close_to_tell": 13}, "mean_difference": -0.064, "mean_absolute_difference_as_percent_of_the_mean_size": 9.2, "mean_absolute_difference_in_changes_between_members_as_percent_of_their_mean_size": 8.1}, "DD-RSH-CAM against r²SCAN": {"on_each_member's_sign": {"agree": 5, "disagree": 0, "too_close_to_tell": 5}, "on_each_pair's_order": {"agree": 32, "disagree": 0, "too_close_to_tell": 13}, "mean_difference": 0.191, "mean_absolute_difference_as_percent_of_the_mean_size": 27.6, "mean_absolute_difference_in_changes_between_members_as_percent_of_their_mean_size": 19.1}}}, {"quantity": "the acceptor level, at which it turns negative, in eV above the valence-band top", "methods_and_checks": ["Each member is one guest atom in a supercell at one k-point, corrected for the cell's size, and usually by a larger cell in r²SCAN, which in narrow gaps has four. With VASP its structures were searched for in PBEsol and relaxed in r²SCAN, with rVV10 where that is named. The hybrids HSE06 and DD-RSH-CAM, in our DFT code, start mainly from those and from each other's, and r²SCAN's levels are set against HSE06's band edges, so the three aren't independent. Spin–orbit coupling is left out. Where an element has several sites, members may be on different ones. A value that isn't settled is left out, and the members' own records have further doubts. On 104 measured levels r²SCAN was 14% of the gap off on average, which passed our mark. It missed on 3d metals on a site and in Ge. On 105 measured levels HSE06 was 13% of the gap off on average, which passed our mark. It missed on 3d metals on a site, on interstitials and in Ge. On 98 measured levels DD-RSH-CAM was 16% of the gap off on average, which passed our mark. It missed on 3d metals on a site, on interstitials, in Ge, on single acceptors, on interstitial hydrogen and on 3d metals. The tests of the method as it's run here weren't blind: the calculation, and our rules for which values count, were refined after results on those cases had been seen, though nothing was fitted to them. In earlier blind tests against measurement, all three passed our mark on hydrogen and missed it on single donors, and r²SCAN passed it on 3d metals and missed it on single acceptors. A level in the gap is never negative, so the tally of signs says nothing here."], "members": [{"member": "H", "note": "None is counted, though there may be one, in each method. The host is probably unstable at 0 K."}, {"member": "B", "note": "It is (+5/−3) in DD-RSH-CAM. None was found in r²SCAN and HSE06. The host is probably unstable at 0 K.", "DD-RSH-CAM": 4.23}, {"member": "C", "note": "It is (+4/−2) in r²SCAN and HSE06. It isn't settled in DD-RSH-CAM. The host is probably unstable at 0 K.", "r²SCAN": 2.59, "HSE06": 2.73}, {"member": "N", "note": "It is (+2/−1) in each method. The host is probably unstable at 0 K.", "HSE06": 1.65, "DD-RSH-CAM": 2.19}, {"member": "F", "note": "None is counted, though there may be one, in each method. The host is probably unstable at 0 K."}, {"member": "Si", "note": "None is counted, though there may be one, in r²SCAN. It isn't settled in HSE06 and DD-RSH-CAM. The host is probably unstable at 0 K. It has no larger supercell."}, {"member": "P", "note": "It is (+3/−1) in r²SCAN and DD-RSH-CAM. It isn't settled in HSE06. The host is probably unstable at 0 K.", "r²SCAN": 2.65, "DD-RSH-CAM": 3.28}, {"member": "S", "note": "None is counted, though there may be one, in each method. The host is probably unstable at 0 K."}, {"member": "Cl", "note": "None is counted, though there may be one, in each method. The host is probably unstable at 0 K."}, {"member": "As", "note": "It is (+1/−1) in each method. The host is probably unstable at 0 K.", "r²SCAN": 2.53, "HSE06": 2.64, "DD-RSH-CAM": 3.15}, {"member": "Se", "note": "None is counted, though there may be one, in each method. The host is probably unstable at 0 K."}, {"member": "Br", "note": "None is counted, though there may be one, in each method. The host is probably unstable at 0 K."}]}, {"quantity": "formation energy from the elements at 0 K, with the Fermi level in mid-gap, in eV", "methods_and_checks": ["The guest comes from its element at 0 K, and any atom that it replaces returns to its own, so no compound limits their chemical potentials. The Fermi level is in the middle of HSE06's gap, and each method has its own lowest charge there. The elements have r²SCAN's structures and magnetic orders in each method, but for weak moments and moves worth under 0.05 eV, and any change that r²SCAN found in a larger supercell is added in each. Unless it's noted otherwise, the r²SCAN and rev-vdW-DF2 values are VASP's, shifted by our DFT code's difference from it on single points in r²SCAN. The HSE06 value comes from the same code and supercells as its levels, with no dispersion forces. The rev-vdW-DF2 value comes from single points in VASP on r²SCAN's structures and spins, at each charge within 0.5 eV of the lowest in r²SCAN. HSE06's and rev-vdW-DF2's formation energies haven't been checked against measurements."], "members": [{"member": "H", "note": "The host is probably unstable at 0 K.", "r²SCAN": 2.79, "HSE06": 2.54, "rev-vdW-DF2": 2.84}, {"member": "B", "note": "The shift of VASP's values is 0.39 eV downwards. The host is probably unstable at 0 K.", "r²SCAN": -0.93, "HSE06": -1.61, "rev-vdW-DF2": -0.62}, {"member": "C", "note": "The shift of VASP's values is 0.58 eV downwards. The host is probably unstable at 0 K.", "r²SCAN": 2.58, "HSE06": 1.66, "rev-vdW-DF2": 2.73}, {"member": "N", "note": "The host is probably unstable at 0 K.", "r²SCAN": 5.04, "HSE06": 5.0, "rev-vdW-DF2": 4.87}, {"member": "F", "note": "The host is probably unstable at 0 K.", "r²SCAN": -2.12, "HSE06": -2.17}, {"member": "Si", "note": "The shift of VASP's values is 0.54 eV downwards. The host is probably unstable at 0 K. It has no larger supercell."}, {"member": "P", "note": "The shift of VASP's values is 0.52 eV downwards. The host is probably unstable at 0 K.", "r²SCAN": 1.47, "HSE06": 0.55, "rev-vdW-DF2": 2.06}, {"member": "S", "note": "The host is probably unstable at 0 K.", "r²SCAN": 4.59, "HSE06": 4.31, "rev-vdW-DF2": 4.49}, {"member": "Cl", "note": "The host is probably unstable at 0 K.", "r²SCAN": 2.23, "HSE06": 2.1, "rev-vdW-DF2": 2.19}, {"member": "As", "note": "The shift of VASP's values is 0.42 eV downwards. The host is probably unstable at 0 K.", "r²SCAN": 5.3, "HSE06": 4.68, "rev-vdW-DF2": 5.3}, {"member": "Se", "note": "The host is probably unstable at 0 K.", "r²SCAN": 6.06, "HSE06": 5.73, "rev-vdW-DF2": 5.99}, {"member": "Br", "note": "The host is probably unstable at 0 K.", "r²SCAN": 4.24, "HSE06": 3.92, "rev-vdW-DF2": 4.22}]}, {"quantity": "its charge with the Fermi level in mid-gap", "methods_and_checks": ["Each member is one guest atom in a supercell at one k-point, corrected for the cell's size, and usually by a larger cell in r²SCAN, which in narrow gaps has four. With VASP its structures were searched for in PBEsol and relaxed in r²SCAN, with rVV10 where that is named. The hybrids HSE06 and DD-RSH-CAM, in our DFT code, start mainly from those and from each other's, and r²SCAN's levels are set against HSE06's band edges, so the three aren't independent. Spin–orbit coupling is left out. Where an element has several sites, members may be on different ones. A value that isn't settled is left out, and the members' own records have further doubts. On 104 measured levels r²SCAN was 14% of the gap off on average, which passed our mark. It missed on 3d metals on a site and in Ge. On 105 measured levels HSE06 was 13% of the gap off on average, which passed our mark. It missed on 3d metals on a site, on interstitials and in Ge. On 98 measured levels DD-RSH-CAM was 16% of the gap off on average, which passed our mark. It missed on 3d metals on a site, on interstitials, in Ge, on single acceptors, on interstitial hydrogen and on 3d metals. The tests of the method as it's run here weren't blind: the calculation, and our rules for which values count, were refined after results on those cases had been seen, though nothing was fitted to them. In earlier blind tests against measurement, all three passed our mark on hydrogen and missed it on single donors, and r²SCAN passed it on 3d metals and missed it on single acceptors. In the tallies, a charge of 0 or two equal charges count as too close to tell."], "members": [{"member": "H", "note": "The host is probably unstable at 0 K.", "r²SCAN": 1.0, "HSE06": 1.0, "DD-RSH-CAM": 1.0}, {"member": "B", "note": "The host is probably unstable at 0 K.", "r²SCAN": 5.0, "HSE06": 5.0, "DD-RSH-CAM": 5.0}, {"member": "C", "note": "The host is probably unstable at 0 K.", "r²SCAN": 6.0, "HSE06": 6.0, "DD-RSH-CAM": 6.0}, {"member": "N", "note": "The host is probably unstable at 0 K.", "r²SCAN": -1.0, "HSE06": -1.0, "DD-RSH-CAM": 2.0}, {"member": "F", "note": "The host is probably unstable at 0 K.", "r²SCAN": 1.0, "HSE06": 1.0, "DD-RSH-CAM": 1.0}, {"member": "Si", "note": "The host is probably unstable at 0 K. It has no larger supercell.", "r²SCAN": 6.0, "HSE06": 6.0, "DD-RSH-CAM": 6.0}, {"member": "P", "note": "The host is probably unstable at 0 K.", "r²SCAN": 7.0, "HSE06": 7.0, "DD-RSH-CAM": 7.0}, {"member": "S", "note": "The host is probably unstable at 0 K.", "r²SCAN": 0.0, "HSE06": 0.0, "DD-RSH-CAM": 0.0}, {"member": "Cl", "note": "The host is probably unstable at 0 K.", "r²SCAN": 1.0, "HSE06": 1.0, "DD-RSH-CAM": 1.0}, {"member": "As", "note": "The host is probably unstable at 0 K.", "r²SCAN": 5.0, "HSE06": 5.0, "DD-RSH-CAM": 5.0}, {"member": "Se", "note": "The host is probably unstable at 0 K.", "r²SCAN": 0.0, "HSE06": 0.0, "DD-RSH-CAM": 0.0}, {"member": "Br", "note": "The host is probably unstable at 0 K.", "r²SCAN": 1.0, "HSE06": 1.0, "DD-RSH-CAM": 1.0}], "agreement": {"all methods": {"on_each_member's_sign": {"agree": 9, "disagree": 1, "too_close_to_tell": 2}, "on_each_pair's_order": {"agree": 51, "disagree": 6, "too_close_to_tell": 9}}, "HSE06 against r²SCAN": {"on_each_member's_sign": {"agree": 10, "disagree": 0, "too_close_to_tell": 2}, "on_each_pair's_order": {"agree": 57, "disagree": 0, "too_close_to_tell": 9}, "mean_difference": 0.0, "mean_absolute_difference_as_percent_of_the_mean_size": 0.0, "mean_absolute_difference_in_changes_between_members_as_percent_of_their_mean_size": 0.0}, "DD-RSH-CAM against r²SCAN": {"on_each_member's_sign": {"agree": 9, "disagree": 1, "too_close_to_tell": 2}, "on_each_pair's_order": {"agree": 51, "disagree": 6, "too_close_to_tell": 9}, "mean_difference": 0.25, "mean_absolute_difference_as_percent_of_the_mean_size": 8.8, "mean_absolute_difference_in_changes_between_members_as_percent_of_their_mean_size": 15.3}}}, {"quantity": "the distance from the guest to its nearest atom at that charge, in Å", "methods_and_checks": ["It is VASP's, in the first supercell, after a search in PBEsol, and wasn't checked against measurement. Each functional relaxes from the last one's structure, and stops once it's predicted to gain under 8 meV more (16 in r²SCAN, after its first step), so distances may be a few hundredths of an Å off its own minimum, or still the last one's."], "members": [{"member": "H", "note": "The host is probably unstable at 0 K.", "r²SCAN": 2.05}, {"member": "B", "note": "The host is probably unstable at 0 K."}, {"member": "C", "note": "The host is probably unstable at 0 K."}, {"member": "N", "note": "The host is probably unstable at 0 K.", "r²SCAN": 1.87}, {"member": "F", "note": "The host is probably unstable at 0 K.", "r²SCAN": 2.1}, {"member": "Si", "note": "The host is probably unstable at 0 K. It has no larger supercell."}, {"member": "P", "note": "The host is probably unstable at 0 K."}, {"member": "S", "note": "The host is probably unstable at 0 K.", "r²SCAN": 2.25}, {"member": "Cl", "note": "The host is probably unstable at 0 K.", "r²SCAN": 2.32}, {"member": "As", "note": "The host is probably unstable at 0 K."}, {"member": "Se", "note": "The host is probably unstable at 0 K.", "r²SCAN": 2.3}, {"member": "Br", "note": "The host is probably unstable at 0 K.", "r²SCAN": 2.39}]}]}